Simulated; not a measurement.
{"formula": "BaZnAsH", "space_group": "P3m1", "property": "refractive index and optical absorption", "method": {"name": "r²SCAN by independent particles, moved to HSE06's gap, without excitons, local fields, phonons or spin–orbit coupling", "program": "dft", "known_error": "In our tests on 54 crystals with direct gaps over 1.2 eV, it missed the refractive index measured below the gap by 3% on average, while Abbe numbers were about a quarter too high, and absorption near the edge was often only half the measured."}, "notes": ["The onsets share the error of HSE06's gap. In our tests on 150 semiconductors to which it gave 1 to 4 eV, HSE06 missed the measured gap by 0.3 eV on average, and was up to about 1 eV too narrow in ionic ones.", "The remaining notes are on the crystal's structure and ground state.", "The gap in r²SCAN is typically 20 to 30% too narrow, by our tests."], "caution": "Some of these results are doubtful; see the notes after them.", "structure": {"cell": {"a": 4.334, "c": 5.076}, "sites": [["Ba", "1a", 0, 0, 0], ["Zn", "1b", "1/3", "2/3", 0.4514], ["As", "1c", "2/3", "1/3", 0.545], ["H", "1b", "1/3", "2/3", 0.1139]], "relaxed_in": "r²SCAN", "starting_structure": "a calculated one from the Alexandria database"}, "values": {"refractive_index_at_long_wavelengths": 2.94, "electronic_permittivity": 8.66, "refractive_index_at_589_nm": 3.7, "refractive_index_at_589_nm_by_polarisation": {"across c": 3.98, "along c": 3.07}, "birefringence_at_long_wavelengths": 0.345, "birefringence_at_589_nm": 0.906, "abbe_number": null, "onset_of_direct_absorption_at_1_per_μm_eV": 2.07, "onset_above_band_gap_eV": 0.24, "onset_of_direct_absorption_at_10_per_μm_eV": 2.22, "direct_absorption_at_589_nm_per_μm": 2.4, "efficiency_of_an_ideal_solar_cell_0.5_μm_thick_by_direct_absorption_percent": 18.4}, "ground_state": {"method": "r²SCAN", "program": "dft", "energy_above_hull_meV_per_atom": 0, "magnetic_order": "none"}, "notes_on_the_results": {"notes": ["Every transition is moved up by 0.47 eV, which makes the least direct gap 2.04 eV, as in HSE06. The band gap in HSE06 is 1.83 eV, and without phonons nothing is absorbed between the two.", "The transition across r²SCAN's least direct gap, at A, is weak: its Kane energy 2|p|²/m is 0.54 eV, as a mean over polarisations (0.00 across c and 1.6 along c). The first transition at that point whose mean Kane energy is 1 eV or more lies 0.04 eV higher.", "Some polarisation reaches 1 per μm at 2.07 eV, and at 2.17 eV all of them do, a spread of 0.11 eV. By axis, it is first reached at 2.07 eV across c and 2.17 eV along c.", "Up to 9 eV, the mean ε₂, smoothed by 0.1 eV, has a peak of 15 at 3.8 eV.", "Light of 589 nm lies above the direct gap, so the index there is the real part of a complex one, which we haven't tested and which can change fast with the wavelength. The mean index rises by 0.1282 from 656 to 486 nm, for an Abbe number of 21.1, which doesn't count, since the crystal absorbs at or near those wavelengths.", "Sunlight (AM1.5G) offers 18.9 mA/cm² above the band gap of 1.83 eV, of which a film 500 nm thick on a mirror, with no reflection at its front, absorbs 13.2 by direct transitions. With only the radiative loss of a perfect absorber with that gap, a film's efficiency would be 18.4%.", "Spin–orbit coupling, which is left out, narrows the band gap by 0.06 eV, and may move the onsets by as much."]}, "run_times": {"this_property": ["HSE06 single point with band energies (4 atoms, 180 k-points, bands at 2 k-points): 19 s on 16 vCPUs (Intel Xeon).", "r²SCAN single point with independent-particle optics (4 atoms, 243 k-points, 41 bands, k·p interpolation between the k-points): 18 s on 4 vCPUs (Intel Xeon).", "r²SCAN single point with independent-particle optics (4 atoms, 243 k-points, 1 k-point for the optics, 13 empty bands): 7 s on 4 vCPUs (Intel Xeon).", "Together these used 6.7 vCPU-minutes."]}}